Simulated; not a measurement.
{"property": "formation energy of a vacancy, by several methods", "host": "LiI", "host_structure": "rock-salt", "defect": "neutral vacancy of I", "charge": 0, "unpaired_electrons": 1, "definition": "The energy to take one atom of I out of the crystal and into half a free I₂ molecule, which each method calculates in a box of 11 Å at Γ, with no empirical correction. The vacancy was relaxed from one slightly shaken start, and no other form or spin was sought. The neutral state needn't be the stable one.", "in_every_method": "The structures are r²SCAN's, in fixed supercells on the host's r²SCAN lattice, and the other methods' values are at those. A method shares the doubts of those that it builds on. There is no zero-point, thermal or spin–orbit term, and the two functionals have no added dispersion term. The number of unpaired electrons is held.", "check_against_measurements": "The measured energies are few and unsure, and were converted to these references. Those of O vacancies are in MgO, SrO, BaO, Cu₂O and ThO₂, where ThO₂'s is of an ionised vacancy, and the methods agree far better with each other than with MgO's, BaO's and ThO₂'s. Those of F centres are in CsCl, CsBr and CsI.", "methods": [{"method": "r²SCAN", "program": "dft", "how": "Plane-wave PAW DFT at 520 eV, in 216 sites. The structures were relaxed with Γ alone, and the value is from single points with one mean-value k-point.", "known_error": "It missed 5 measured O vacancies by 0.98 eV on average (at worst 1.89 too low), and 3 F centres by 0.27.", "formation_energy_eV": 3.99}, {"method": "HSE06", "program": "dft", "how": "r²SCAN's value, plus the change from r²SCAN to HSE06 in self-consistent single points, in 64 sites at 520 eV with one mean-value k-point.", "known_error": "It missed 5 measured O vacancies by 1.25 eV on average (at worst 2.31 too low), and 3 F centres by 0.53.", "formation_energy_eV": 3.77}, {"method": "RPA+ on r²SCAN's orbitals", "program": "dft", "how": "r²SCAN's value, plus the change from r²SCAN to exact exchange with random-phase correlation and a local short-range correction, evaluated once on r²SCAN's orbitals. That is for the whole cell of 64 sites at 500 eV, without the cores' correlation, at the one k-point (½, ½, 0).", "known_error": "It missed 5 measured O vacancies by 0.90 eV on average (at worst 1.82 too low), and 3 F centres by 0.13.", "formation_energy_eV": 4.22, "each_run_with_its_scf": ["7.3 minutes on 32 vCPUs, with 15 GiB", "10.4 minutes on 32 vCPUs, with 17 GiB", "0.5 minutes on 32 vCPUs, with 3 GiB"]}, {"method": "RPA+ on HSE06's orbitals", "program": "dft", "how": "HSE06's value, plus the change from HSE06 to exact exchange with random-phase correlation and a local short-range correction, evaluated once on HSE06's orbitals. That is for the whole cell of 64 sites at 500 eV, without the cores' correlation, at the one k-point (½, ½, 0).", "known_error": "It missed 5 measured O vacancies by 0.86 eV on average (at worst 1.76 too low), and 3 F centres by 0.12.", "formation_energy_eV": 4.21, "each_run_with_its_scf": ["8.7 minutes on 32 vCPUs, with 21 GiB", "14.7 minutes on 32 vCPUs, with 29 GiB", "0.6 minutes on 32 vCPUs, with 4 GiB"]}, {"method": "CCSD(T) embedded in RPA+", "program": "dft", "how": "The value in RPA+ on HSE06's orbitals, plus the change when coupled cluster with singles, doubles and perturbative triples replaces it for 20 electrons on and around 1 I and 6 Li in the perfect crystal, and for the same region with its defect, in the same cell and at the same k-point. It keeps about 8 to 11 virtual natural orbitals for each occupied one, with an MP2 correction for more. The rest of the crystal stays in RPA+. The molecule is wholly in CCSD(T).", "known_error": "It missed 5 measured O vacancies by 0.84 eV on average (at worst 1.71 too low), and 3 F centres by 0.05. More virtual orbitals raised MgO's by 0.03 eV, but a Schottky pair's in NaCl by 0.27. No larger region was tried, and it could move a value by tenths of an eV.", "formation_energy_eV": 4.27, "each_run_with_its_scf_and_rpa": ["16.0 minutes on 32 vCPUs, with 32 GiB", "20.7 minutes on 32 vCPUs, with 43 GiB", "0.6 minutes on 32 vCPUs, with 4 GiB", "1.4 minutes on 32 vCPUs, with 7 GiB"]}], "warnings_in_those_runs": {"datasets_by_core": "the datasets of I don't use the default core.", "correlation_precision": "With these settings, the correlated method runs partly below double precision."}, "structures": {"about": "r²SCAN's places in the smaller cell, in Å, of the atoms near the change, in the perfect crystal and then with each defect. A star marks CCSD(T)'s region.", "unit_cell_ang": [[6.023, 0.0, 0.0], [0.0, 6.023, 0.0], [0.0, 0.0, 6.023]], "supercell_ang": [[12.045, 0.0, 0.0], [0.0, 12.045, 0.0], [0.0, 0.0, 12.045]], "atoms": ["I* 0.00 0.00 0.00 → absent", "Li* 0.00 3.01 0.00 → 0.00 2.60 -0.02", "Li* 0.00 0.00 -3.01 → 0.00 0.02 -2.62", "Li* 3.01 0.00 0.00 → 2.97 0.02 -0.02", "Li* -3.01 0.00 0.00 → -2.99 0.02 -0.02", "Li* 0.00 0.00 3.01 → 0.00 0.01 3.12", "Li* 0.00 -3.01 0.00 → 0.00 -3.12 -0.01"]}, "run_times": ["r²SCAN relaxation of the crystal, in the DFT code (8 atoms): 17 s on 16 vCPUs (AMD EPYC).", "r²SCAN relaxation, in the DFT code, 3 runs (2 to 215 atoms): 7 to 194 s each on 16 vCPUs (AMD EPYC).", "r²SCAN single point, in the DFT code, 5 runs (2 to 216 atoms): 6 to 170 s each on 16 vCPUs (AMD EPYC).", "HSE06 single point, in the DFT code, 3 runs (2 to 64 atoms): 10 to 137 s each on 16 vCPUs (AMD EPYC).", "RPA+ single point on r²SCAN's orbitals, in the DFT code, 2 runs (63 to 64 atoms): 439 to 628 s each on 32 vCPUs (AMD EPYC).", "RPA+ single point, in the DFT code, 2 runs (2 atoms): 31 to 37 s each on 32 vCPUs (Intel Xeon).", "RPA+ single point on HSE06's orbitals, in the DFT code, 2 runs (63 to 64 atoms): 526 to 885 s each on 32 vCPUs (AMD EPYC).", "CCSD(T) within RPA+ single point on HSE06's orbitals, in the DFT code, 2 runs (63 to 64 atoms): 959 to 1,241 s each on 32 vCPUs (AMD EPYC).", "CCSD(T) within RPA+ single point, in the DFT code (2 atoms): 87 s on 32 vCPUs (Intel Xeon)."]}